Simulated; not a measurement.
{"formula": "Ca2MnGaO5", "space_group": "Pnma", "property": "band gap", "method": {"name": "HSE06, without phonons or spin–orbit coupling", "program": "dft", "known_error": "In our tests on 44 magnetic insulators of 3d metals, HSE06 missed the measured gap, mostly an edge of absorption, by 0.7 eV on average, and was usually too wide."}, "notes": ["Those differ slightly, which adds to the error of any difference between the runs, and can by itself fail a check.", "The least direct gap is taken within one spin.", "HSE06's band edges were sought on its k-mesh, at points where the ground state's bands lie at or near their edges, and where its own levels pointed to a narrower gap. So a place that symmetry doesn't fix is usually taken from those bands, and is only rough.", "HSE06 can hold up moments and open a false gap in a compound that is really a metal, as many with one d electron or a mixed valence are.", "Coordinates of k are in the reciprocal axes of the conventional cell.", "The remaining notes are on the crystal's structure and ground state.", "r²SCAN+U can choose the wrong magnetic order, or give one to a crystal that really has none."], "caution": "The crystal's structure or ground state is in some doubt; see the notes after the results.", "structure": {"cell": {"a": 5.322, "b": 14.975, "c": 5.541}, "sites": [["Ca", "8d", 0.019, 0.1099, 0.4753], ["Mn", "4a", 0, 0, 0], ["Ga", "4c", 0.0459, 0.25, 0.9343], ["O", "4c", 0.3973, 0.25, 0.8756], ["O", "8d", 0.0346, 0.644, 0.9264], ["O", "8d", 0.236, 0.5149, 0.2686]], "relaxed_in": "r²SCAN+U (U = 1.7 eV on Mn)", "starting_structure": "a calculated one from the Materials Project"}, "values": {"band_gap_eV": 0.64, "gap_type": "indirect", "valence_top_at": "near k = (0.17, 0, 0.17)", "conduction_bottom_at": "Γ", "least_direct_gap_eV": 0.75, "least_direct_gap_at": "Γ", "sizes_of_the_largest_moments_within_atomic_spheres_μB": {"Mn": 3.31}}, "ground_state": {"method": "r²SCAN+U", "program": "dft", "energy_above_hull_meV_per_atom": 0, "band_gap_eV": 0.0, "magnetic_order": "ferromagnetic", "kind_of_order_is_decided_in_this_method": false}, "notes_on_the_results": {"notes": ["At their nearest, the two edges' k-points lie 0.27 Å⁻¹ apart.", "Both edges belong to the majority spin.", "The structure was relaxed as a metal's, since r²SCAN+U leaves it no gap.", "The remaining notes are on the crystal's structure and ground state.", "The magnetic order is undecided, since the lowest states are too close to rank with confidence.", "The crystal comes out as a metal with its U, which suits insulators: a U favours moments, and an order of charges or orbitals that would open a gap can be missed."]}, "run_times": {"this_property": ["HSE06 single point with band energies, 2 runs (36 atoms, 36 k-points, spin-polarised): 2.4 min (bands at 5 k-points) and 2.5 min (bands at 4 k-points) on 32 vCPUs (AMD EPYC).", "PBEsol+U single point, 2 runs (36 atoms, 9 k-points, spin-polarised): 17 to 19 s each on 4 vCPUs (AMD EPYC).", "PBEsol+U search for the lowest filling of the orbitals (36 atoms, 9 k-points, spin-polarised, light settings): 36 s on 4 vCPUs (AMD EPYC).", "HSE06 single point with band energies (36 atoms, 36 k-points, bands at 5 k-points, spin-polarised): 11 min on 32 vCPUs (AMD EPYC).", "Together these used 8.8 vCPU-hours."]}}